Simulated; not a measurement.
{"formula": "Gd2Te3", "space_group": "Pnma", "property": "orbital make-up of the electronic states", "method": {"name": "r²SCAN+rVV10, with Löwdin's projections of the states", "program": "our DFT code", "known_error": "In our tests on 61 crystals, our DFT code and VASP agreed within 0.05 eV on a centre and 1 point on a share nine times in ten, but another choice of orbitals often changes a share by 10 to 60% of itself, and typically moves a centre by 0.1 eV, or by 0.3 for an early metal's d and 0.7 for a metal's p."}, "notes": ["Our DFT code projects the states on free atoms' orbitals, made orthogonal by Löwdin's method, and our own script averages over energy, so counts and shares are approximate.", "A shell's centre is the mean energy of the middle 80% of its filled states, over all its element's atoms, and its marks are the means around their 10% and 90% points. Its count includes its share of the bonds, so a formally empty shell has one too.", "r²SCAN puts Gd's filled 4f states about 3 eV too high, and its empty ones too low.", "Energies are from the valence-band top, and states are counted down to −12 eV, or −17 for Gd 5d, Te 5s and Te 5p. A shell may have gaps between its marks, so its centre is a mean and needn't be a level. Weight in a distant band can pull a mark far out, and the centre too.", "The shares of the highest filled and the lowest empty state are means over any states that are degenerate with them. Those within 0.3 eV can differ, since a flatter band nearby can outweigh that state.", "The rest of the states lies in shells that aren't named, such as most elements' outer s, or in no orbital, as between the atoms. Most metals' empty p shells aren't projected on, so their neighbours' counts and shares take in part of that weight.", "The d shell of Gd is wide enough to take in part of the neighbours' states, so its weight in the filled states can be too high.", "These states are calculated without spin–orbit coupling, which would split Gd 4f and Te 5p, and could mix or swap the make-up of the band edges.", "The remaining notes are on the crystal's structure and ground state.", "The ground state's band edges weren't searched for again with spin–orbit coupling, so its gap with that may be too wide. The ground state's two gaps alone don't show whether spin–orbit coupling has inverted the bands.", "With spin–orbit coupling a gap in r²SCAN+rVV10 is usually too narrow, unless the bands are inverted, so it needn't be nearer the real one than the gap without.", "r²SCAN+rVV10 can choose the wrong magnetic order, or give one to a crystal that really has none."], "caution": "The crystal's structure or ground state is in some doubt; see the notes after the results.", "values": {"filled_shells": {"Gd 5d": {"electrons_per_atom": 2.0, "centre_eV": null, "lower_mark_eV": null, "upper_mark_eV": -1.0}, "Gd 4f": {"electrons_per_atom": 7.1, "centre_eV": -5.57, "lower_mark_eV": -5.7, "upper_mark_eV": -5.5}, "Te 5s": {"electrons_per_atom": 1.7, "centre_eV": -10.84, "lower_mark_eV": -11.5, "upper_mark_eV": -9.7}, "Te 5p": {"electrons_per_atom": 4.5, "centre_eV": -2.43, "lower_mark_eV": -4.1, "upper_mark_eV": -0.9}}, "shares_within_0.3_eV_of_the_valence_band_top_percent": {"Te 5p": 78, "Gd 5d": 14, "Gd 4f": 4, "Te 5s": 1, "the rest": 3}, "shares_within_0.3_eV_of_the_conduction_band_bottom_percent": {"Gd 5d": 78, "Te 5p": 11, "Gd 4f": 4, "Te 5s": 1, "the rest": 5}, "shares_of_the_highest_filled_state_percent": {"Te 5p": 78, "Gd 5d": 13, "Gd 4f": 5, "the rest": 3}, "shares_of_the_lowest_empty_state_percent": {"Gd 5d": 83, "Te 5p": 8, "Gd 4f": 2, "Te 5s": 1, "the rest": 6}}, "structure": {"cell": {"a": 12.03, "b": 4.312, "c": 11.856}, "sites": [["Gd", "4c", 0.0167, 0.25, 0.1877], ["Gd", "4c", 0.1954, 0.25, 0.4987], ["Te", "4c", 0.1184, 0.25, 0.9434], ["Te", "4c", 0.276, 0.25, 0.1961], ["Te", "4c", 0.4564, 0.25, 0.8758]], "relaxed_in": "r²SCAN+rVV10", "starting_structure": "a calculated one from the Materials Project"}, "ground_state": {"method": "r²SCAN+rVV10", "program": "our DFT code", "energy_above_hull_meV_per_atom": 0, "magnetic_order": "antiferromagnetic", "kind_of_order_is_decided_in_this_method": false}, "notes_on_the_results": {"notes": ["Part of Gd 5d lies far down, among the s bands, which pull its lower mark down to −9.4 eV, and can pull its centre too, which comes out at −3.00 eV, so neither is given as a value.", "The remaining notes are on the crystal's structure and ground state.", "The magnetic order is undecided, since the lowest states are too close to rank with confidence.", "The gap depends on the order: in r²SCAN+rVV10 and on the same k-points, another state, with a net moment of 3.5 μB per formula unit, has a gap that is 0.08 eV narrower.", "In r²SCAN+rVV10, a gap as narrow as this crystal's is often half the real one, or less."]}, "run_times": {"this_property": ["Our DFT code, r²SCAN+rVV10 single point with density of states (20 atoms, 63 k-points, 325-point k-mesh for the density of states, spin-polarised): 6.4 min on 16 vCPUs (AMD EPYC)."]}}